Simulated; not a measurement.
{"formula": "Na2Li3TlBr6", "space_group": "C2/m", "property": "refractive index and optical absorption", "method": {"name": "r²SCAN+rVV10 by independent particles, moved to HSE06's gap, without excitons, local fields, phonons or spin–orbit coupling", "program": "dft", "known_error": "In our tests on 54 crystals with direct gaps over 1.2 eV, it missed the refractive index measured below the gap by 3% on average, while Abbe numbers were about a quarter too high, and absorption near the edge was often only half the measured."}, "notes": ["If p, d or f levels of Tl form a band edge, spin–orbit coupling mixes them, which can brighten a weak or forbidden transition, though not one that parity forbids, and can shrink the spread between polarisations.", "The onsets share the error of HSE06's gap. In our tests on ten halides of Tl or Pb, HSE06 without spin–orbit coupling missed the measured gap by 0.3 eV on average, either way.", "In our tests on five halides of Tl or Pb, HSE06's gap with the coupling was 0.4 to 1.0 eV narrower than the measured one.", "Coordinates of k are in the reciprocal axes of the conventional cell.", "The remaining notes are on the crystal's structure and ground state.", "Without spin–orbit coupling, the gap in r²SCAN+rVV10 of a halide of Tl or Pb is typically about 10% too narrow.", "With spin–orbit coupling a gap in r²SCAN+rVV10 is usually too narrow, so it needn't be nearer the real one than the gap without."], "caution": "Some of these results are doubtful; see the notes after them.", "structure": {"cell": {"a": 18.086, "b": 4.047, "c": 8.422, "beta": 105.13}, "sites": [["Na", "4i", 0.333, 0, 0.1667], ["Li", "2a", 0, 0, 0], ["Li", "4i", 0.3318, 0, 0.6805], ["Tl", "2c", 0, 0, 0.5], ["Br", "4i", 0.1639, 0, 0.0886], ["Br", "4i", 0.18, 0, 0.5806], ["Br", "4i", 0.4927, 0, 0.7856]], "relaxed_in": "r²SCAN+rVV10", "starting_structure": "a calculated one from the Alexandria database"}, "values": {"refractive_index_at_long_wavelengths": 1.88, "electronic_permittivity": 3.53, "refractive_index_at_589_nm": 1.93, "refractive_index_at_589_nm_by_polarisation": {"along b": 1.9, "at 40° from a": 1.92, "at 25° from c": 1.96}, "birefringence_at_long_wavelengths": 0.044, "birefringence_at_589_nm": 0.051, "abbe_number": 25, "onset_of_direct_absorption_at_1_per_μm_eV": 4.44, "onset_above_band_gap_eV": 0.81, "onset_of_direct_absorption_at_10_per_μm_eV": 4.86, "direct_absorption_at_589_nm_per_μm": 0, "efficiency_of_an_ideal_solar_cell_0.5_μm_thick_by_direct_absorption_percent": 0.0}, "ground_state": {"method": "r²SCAN+rVV10", "program": "dft", "energy_above_hull_meV_per_atom": 45, "magnetic_order": "none"}, "notes_on_the_results": {"notes": ["Every transition is moved up by 0.47 eV, which makes the least direct gap 4.44 eV, as in HSE06. The band gap in HSE06 is 3.64 eV, and without phonons nothing is absorbed between the two.", "The transition across r²SCAN+rVV10's least direct gap, at the zone-boundary point k = (0.5, 0.5, 0), is weak: its Kane energy 2|p|²/m is 0.78 eV, as a mean over polarisations. The first transition at that point whose mean Kane energy is 1 eV or more lies 0.59 eV higher.", "Some polarisation reaches 1 per μm at 4.44 eV, and at 4.63 eV all of them do, a spread of 0.20 eV. The first polarisation lies along b and the last at 37° from a, 90° apart.", "Up to 11 eV, the mean ε₂, smoothed by 0.1 eV, has peaks of 3.9 at 6.6 eV, 5.2 at 9.2 eV and 5.7 at 10.3 eV.", "Spin–orbit coupling, which is left out, narrows the least direct gap by 0.21 eV, and may move the onsets by as much."]}, "run_times": {"this_property": ["HSE06 single point with band energies (12 atoms, 30 k-points, bands at 5 k-points): 20 s on 16 vCPUs (Intel Xeon).", "r²SCAN+rVV10 single point with independent-particle optics (12 atoms, 64 k-points, 32-point k-mesh for the optics, 96 bands, k·p interpolation between the k-points): 80 s on 4 vCPUs (Intel Xeon).", "r²SCAN+rVV10 single point with independent-particle optics (12 atoms, 64 k-points, 1 k-point for the optics, 28 empty bands): 46 s on 4 vCPUs (Intel Xeon).", "Together these used 14 vCPU-minutes."]}}